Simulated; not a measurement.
{"material": "amorphous SiO₂/largely crystalline HfO₂ with an oxide layer of Pa", "family": "dipole layers between amorphous silica and largely crystalline hafnia", "design": {"dopant": "Pa", "codopant": null, "share": 50}, "added_cations_1e14_per_cm2": {"Pa": 7.26}, "method": "Learned potentials made this structure. NEP89 quenched the two films, and PET-MAD relaxed them, and then, with every mass set to 25 u, melted the middle of the stack at 5000 K, held it at 3200 K for 4.5 ps, cooled it to 1400 K in 9 ps and then to 100 K, and relaxed it. r²SCAN at 500 eV (PAW, Γ point, dipole correction) then relaxed it for up to 12 steps, towards 0.12 eV/Å. Atoms tagged 0 stayed where the potentials put them, and those tagged 2 moved as one body. The undoped stacks' and crystalline oxides' values were calculated beforehand in the DFT code, with the same PAW files. A threshold shift is the vacuum step of a blank, which is the same stack with a layer of HfO₂, less this stack's.", "check_against_measurements": "This method missed its check: for six elements, differences between mean shifts were 0.32 V off, where 0.25 was allowed and predicting no change gives 0.44. That supports a large change's direction, and not its size. The other quantities are unchecked. No measured shift was compared for Pa.", "limits": "There is no silicon channel, gate metal or fixed charge, and the layer was put at the interface by hand. The potentials have no explicit long-range electrostatics. PET-MAD's energies favour large dipoles more than r²SCAN's do, so it probably exaggerates differences between layers. The slab's free faces can set its gap. The melt's height is fixed by an assumed volume for each oxide, which the added thickness mostly repeats.", "note": "This is one small glass. Its step scatters from glass to glass by 0.6 to 1.2 V, depending on the layer, so only the mean of many is a prediction. A state's shares are as the DFT code divides it among the atoms, and another division would give other shares.", "zero_of_the_shifts": "The blank only adds HfO₂ to HfO₂, which should shift nothing, yet its vacuum step lies 0.26 ± 0.05 V from that of the stack with no layer, for an unknown cause. So the zero of these shifts is unsure by about that much, and those from the blank were mostly more negative than the measured ones.", "threshold_shift_of_all_cells_V": {"mean": -0.263, "standard_error": 0.056, "cells": 127, "mean_from_the_stack_with_no_layer": 0.001}, "r2SCAN": {"vacuum_step_hafnia_less_silica_eV": -1.536, "slab_gap_eV": 2.688, "highest_filled_state_shares": {"O": 0.94, "Si": 0.0, "Hf": 0.03, "Pa": 0.03}, "lowest_empty_state_shares": {"O": 0.12, "Si": 0.0, "Hf": 0.02, "Pa": 0.87}, "threshold_shift_V": -0.286, "largest_force_left_eV_per_angstrom": 0.884, "dopants": {"Pa": {"effective_coordination_number": 5.88, "oxygen_bond_angstrom": 2.205, "share_of_its_oxygens_on_Si": 0.23, "share_of_its_oxygens_on_Hf": 0.6}}, "Si_O_Si_bridges": 43, "oxygens_on_one_Si": 10, "O_O_bonds": 0}, "structure_from_the_learned_potentials": {"cell_angstrom": [10.5, 10.5, 30.0], "elements": "O O Si O O O O O O Si Si Si Si O O Si O Si O O O Si Si O O Si O O Si O O O O Si O Si Si O O Si O O O O O O O O Si O O O Si O O O O Si Si Si Si O Si Si O O O O O Si O O Hf O O Hf O Hf Hf O O O Hf Hf O O Hf O Hf O Hf O O O Hf O Hf O O O O O Hf O O O O O O O O O O O O O O O O Hf O O Hf Hf O O O Hf O O Hf Hf O O O Hf O O Hf Hf O Hf Hf Hf O O O O O O Pa O O O O O Pa O O O Pa Pa O O Pa Pa O Pa O O O Pa", "tags": "1100100101001000111011101110101010011110011010010110010101100001001110102121212121212111222222121111122122221112111121111112112222112222122121221111111111111111111111111111", "positions_angstrom": [[8.282, 3.126, 16.854], [4.444, 8.632, 9.997], [0.344, 5.976, 6.298], [9.718, 9.804, 5.487], [3.862, 4.237, 10.479], [4.152, 6.838, 7.985], [7.251, 0.693, 5.371], [1.378, 2.241, 10.434], [0.529, 8.757, 7.606], [7.377, 10.206, 12.615], [0.458, 9.596, 8.978], [3.5, 6.407, 6.558], [2.982, 4.996, 11.672], [6.832, 5.11, 6.848], [0.654, 3.058, 8.03], [5.507, 4.121, 6.717], [7.1, 0.334, 9.704], [8.971, 8.391, 10.847], [7.635, 7.709, 10.206], [6.113, 8.684, 7.991], [1.63, 0.851, 12.57], [5.356, 3.999, 9.803], [7.367, 6.115, 10.388], [4.323, 5.068, 6.101], [10.147, 7.266, 11.045], [1.22, 7.695, 11.143], [5.4, 7.436, 12.131], [5.189, 3.599, 8.225], [0.242, 2.072, 9.313], [5.562, 2.706, 5.845], [8.272, 5.395, 9.292], [8.28, 10.356, 7.574], [7.044, 9.934, 14.183], [6.818, 10.139, 8.258], [4.544, 0.043, 5.455], [2.172, 9.861, 12.977], [9.493, 6.534, 15.279], [6.022, 9.899, 11.792], [9.565, 9.459, 9.797], [5.759, 1.071, 6.008], [3.595, 9.379, 7.605], [1.908, 3.867, 12.253], [5.847, 5.257, 15.585], [9.48, 6.137, 7.228], [9.765, 10.371, 15.992], [8.721, 3.647, 7.578], [3.735, 7.748, 5.596], [1.538, 8.754, 9.916], [0.486, 8.895, 5.971], [9.184, 2.107, 9.903], [5.902, 5.529, 10.04], [1.92, 6.02, 6.776], [4.563, 8.34, 8.409], [7.62, 8.986, 18.959], [1.916, 9.595, 5.527], [7.795, 1.196, 12.028], [0.292, 7.362, 5.402], [4.862, 8.846, 11.546], [7.648, 1.686, 10.46], [8.717, 0.44, 6.103], [3.476, 9.358, 5.977], [0.119, 4.393, 5.82], [10.071, 3.192, 6.814], [2.168, 2.254, 11.854], [9.642, 1.796, 6.101], [0.574, 0.648, 8.602], [2.204, 6.378, 11.201], [3.668, 9.484, 12.449], [6.506, 2.905, 10.339], [8.234, 5.179, 7.715], [8.54, 9.129, 12.21], [5.866, 0.78, 7.604], [6.551, 5.934, 23.102], [8.87, 8.011, 15.182], [4.802, 7.048, 22.811], [6.602, 7.187, 19.154], [6.549, 4.561, 24.574], [7.594, 5.073, 16.685], [1.303, 3.271, 24.202], [10.065, 0.783, 20.974], [3.053, 4.562, 24.573], [8.584, 0.884, 18.575], [8.302, 8.521, 24.198], [10.164, 2.636, 17.925], [1.304, 9.776, 22.616], [2.839, 2.767, 15.21], [8.224, 4.785, 20.405], [4.715, 1.18, 18.701], [3.05, 5.934, 23.1], [3.051, 9.811, 24.574], [10.052, 0.688, 23.098], [10.052, 4.564, 24.575], [3.052, 2.121, 24.629], [6.552, 7.37, 24.627], [1.571, 4.407, 20.423], [1.303, 4.525, 22.618], [1.149, 10.08, 20.554], [3.016, 0.418, 20.984], [5.042, 1.148, 14.292], [1.139, 2.813, 19.298], [5.298, 2.794, 16.663], [8.3, 4.526, 22.619], [8.302, 3.27, 24.202], [9.899, 8.862, 20.51], [10.052, 2.122, 24.626], [3.051, 7.37, 24.625], [4.802, 1.799, 22.812], [10.052, 7.373, 24.626], [8.529, 6.586, 19.513], [3.084, 5.713, 20.932], [2.269, 9.725, 14.589], [8.3, 9.775, 22.614], [4.675, 6.411, 18.649], [9.013, 3.353, 19.441], [3.206, 5.483, 16.031], [3.4, 0.386, 16.541], [8.301, 7.05, 22.811], [2.41, 7.813, 17.206], [6.402, 5.841, 20.9], [1.406, 5.748, 16.716], [0.807, 3.882, 16.855], [1.796, 8.119, 20.201], [8.357, 10.288, 20.363], [6.551, 0.685, 23.102], [1.914, 10.151, 18.673], [0.973, 1.343, 17.029], [10.051, 9.814, 24.568], [1.303, 8.521, 24.198], [4.801, 9.772, 22.617], [1.303, 1.802, 22.811], [4.691, 6.696, 16.502], [10.432, 7.245, 19.439], [4.803, 4.523, 22.616], [6.552, 2.12, 24.628], [6.552, 9.812, 24.573], [4.802, 8.518, 24.201], [10.236, 8.434, 17.766], [8.301, 1.801, 22.811], [3.051, 0.685, 23.102], [4.699, 4.72, 20.137], [1.301, 7.05, 22.81], [4.681, 1.594, 20.625], [10.051, 5.936, 23.102], [4.803, 3.27, 24.2], [6.216, 3.895, 13.325], [4.866, 8.711, 17.259], [1.222, 5.767, 18.826], [6.637, 0.292, 16.708], [0.569, 6.476, 15.015], [10.214, 5.511, 20.943], [3.062, 2.402, 17.346], [9.444, 5.93, 16.85], [3.984, 5.257, 12.944], [6.904, 7.102, 17.122], [6.883, 4.868, 18.565], [6.585, 0.634, 20.941], [8.297, 9.252, 16.802], [7.734, 5.774, 11.914], [3.563, 4.03, 18.467], [6.007, 3.111, 20.149], [3.578, 8.503, 19.028], [6.695, 2.067, 17.988], [1.257, 8.636, 12.464], [3.749, 2.182, 12.179], [6.289, 6.051, 13.432], [5.035, 9.94, 15.258], [5.107, 7.746, 14.827], [4.417, 3.215, 14.036], [3.404, 3.159, 20.79], [5.281, 8.498, 20.076], [8.304, 5.591, 14.661], [1.315, 9.792, 16.565]]}, "structure_after_r2SCAN": {"cell_angstrom": [10.5, 10.5, 30.0], "elements": "O O Si O O O O O O Si Si Si Si O O Si O Si O O O Si Si O O Si O O Si O O O O Si O Si Si O O Si O O O O O O O O Si O O O Si O O O O Si Si Si Si O Si Si O O O O O Si O O Hf O O Hf O Hf Hf O O O Hf Hf O O Hf O Hf O Hf O O O Hf O Hf O O O O O Hf O O O O O O O O O O O O O O O O Hf O O Hf Hf O O O Hf O O Hf Hf O O O Hf O O Hf Hf O Hf Hf Hf O O O O O O Pa O O O O O Pa O O O Pa Pa O O Pa Pa O Pa O O O Pa", "tags": "1100100101001000111011101110101010011110011010010110010101100001001110102121212121212111222222121111122122221112111121111112112222112222122121221111111111111111111111111111", "positions_angstrom": [[8.074, 3.421, 16.696], [4.487, 8.737, 9.976], [0.344, 5.976, 6.298], [9.718, 9.804, 5.487], [3.844, 4.228, 10.45], [4.152, 6.838, 7.985], [7.251, 0.693, 5.371], [1.313, 2.229, 10.436], [0.529, 8.757, 7.606], [7.438, 10.235, 12.711], [0.458, 9.596, 8.978], [3.5, 6.407, 6.558], [2.951, 4.964, 11.639], [6.832, 5.11, 6.848], [0.654, 3.058, 8.03], [5.507, 4.121, 6.717], [7.058, 0.28, 9.741], [8.954, 8.399, 10.845], [7.619, 7.717, 10.203], [6.113, 8.684, 7.991], [1.558, 0.809, 12.564], [5.352, 3.975, 9.798], [7.358, 6.119, 10.381], [4.323, 5.068, 6.101], [10.112, 7.254, 11.039], [1.187, 7.67, 11.143], [5.308, 7.395, 12.011], [5.189, 3.599, 8.225], [0.203, 2.064, 9.294], [5.562, 2.706, 5.845], [8.268, 5.396, 9.294], [8.28, 10.356, 7.574], [7.28, 10.112, 14.338], [6.818, 10.139, 8.258], [4.544, 0.043, 5.455], [2.128, 9.824, 12.959], [9.462, 6.882, 15.178], [6.023, 9.846, 12.032], [9.562, 9.468, 9.806], [5.759, 1.071, 6.008], [3.595, 9.379, 7.605], [1.896, 3.831, 12.234], [5.764, 5.355, 15.472], [9.48, 6.137, 7.228], [9.815, 10.958, 15.981], [8.721, 3.647, 7.578], [3.735, 7.748, 5.596], [1.519, 8.74, 9.931], [0.486, 8.895, 5.971], [9.143, 2.077, 9.87], [5.9, 5.5, 10.05], [1.92, 6.02, 6.776], [4.563, 8.34, 8.409], [7.328, 9.176, 18.758], [1.916, 9.595, 5.527], [7.808, 1.186, 12.031], [0.292, 7.362, 5.402], [4.848, 8.874, 11.545], [7.628, 1.653, 10.456], [8.717, 0.44, 6.103], [3.476, 9.358, 5.977], [0.119, 4.393, 5.82], [10.071, 3.192, 6.814], [2.103, 2.207, 11.838], [9.642, 1.796, 6.101], [0.574, 0.648, 8.602], [2.17, 6.35, 11.196], [3.587, 9.493, 12.348], [6.487, 2.87, 10.339], [8.234, 5.179, 7.715], [8.543, 9.12, 12.234], [5.866, 0.78, 7.604], [6.22, 6.207, 22.91], [9.198, 8.439, 15.186], [4.471, 7.321, 22.619], [6.196, 7.544, 18.993], [6.218, 4.834, 24.382], [7.484, 5.469, 16.682], [0.972, 3.544, 24.01], [9.777, 0.899, 20.744], [2.722, 4.834, 24.381], [8.389, 1.003, 18.282], [7.971, 8.794, 24.006], [9.845, 2.666, 17.886], [0.974, 10.049, 22.424], [2.609, 2.727, 14.943], [7.834, 4.851, 20.279], [4.384, 1.862, 18.479], [2.72, 6.207, 22.908], [2.72, 10.084, 24.382], [9.721, 0.961, 22.906], [9.721, 4.837, 24.383], [2.721, 2.394, 24.437], [6.221, 7.643, 24.435], [1.323, 4.614, 20.242], [0.972, 4.798, 22.426], [0.865, 10.178, 20.356], [2.617, 0.714, 20.801], [4.903, 0.992, 14.173], [0.371, 3.207, 19.459], [4.89, 2.96, 16.254], [7.969, 4.799, 22.428], [7.971, 3.543, 24.01], [9.4, 8.943, 20.367], [9.721, 2.395, 24.434], [2.72, 7.643, 24.433], [4.471, 2.072, 22.62], [9.721, 7.646, 24.434], [8.054, 6.427, 18.969], [2.862, 6.095, 20.72], [2.275, 9.687, 14.577], [7.969, 10.048, 22.422], [4.45, 6.455, 18.436], [8.369, 3.338, 19.247], [3.023, 5.304, 15.992], [3.073, 0.59, 16.477], [7.97, 7.323, 22.619], [2.073, 7.703, 16.929], [6.12, 6.096, 20.649], [1.2, 5.826, 16.537], [0.64, 3.882, 16.817], [1.16, 8.182, 20.23], [8.034, 10.466, 20.156], [6.22, 0.958, 22.91], [2.033, 9.829, 18.629], [0.957, 1.412, 17.67], [9.72, 10.087, 24.376], [0.972, 8.794, 24.006], [4.47, 10.045, 22.425], [0.972, 2.075, 22.619], [4.46, 6.72, 16.27], [9.868, 7.392, 19.184], [4.472, 4.796, 22.424], [6.222, 2.393, 24.436], [6.221, 10.084, 24.381], [4.471, 8.791, 24.009], [10.052, 8.952, 17.733], [7.97, 2.074, 22.619], [2.72, 0.958, 22.91], [4.419, 4.843, 20.024], [0.97, 7.323, 22.618], [4.348, 1.744, 20.445], [9.72, 6.209, 22.91], [4.472, 3.542, 24.008], [6.156, 3.875, 13.296], [4.411, 8.759, 16.971], [0.942, 6.11, 18.685], [6.35, 0.514, 16.668], [0.425, 6.438, 14.79], [9.76, 5.767, 20.714], [2.77, 2.782, 17.063], [9.44, 6.334, 16.784], [3.972, 5.207, 12.914], [6.525, 7.266, 16.993], [6.257, 4.652, 18.166], [6.241, 0.817, 20.705], [8.19, 9.863, 16.47], [7.676, 5.805, 11.928], [2.939, 4.331, 18.53], [5.756, 3.359, 20.267], [2.9, 7.858, 19.07], [6.411, 2.497, 17.785], [1.213, 8.578, 12.492], [3.694, 2.122, 12.103], [6.139, 6.031, 13.343], [4.689, 9.949, 15.334], [4.91, 7.755, 14.63], [4.389, 3.093, 13.939], [3.073, 3.395, 20.738], [4.681, 8.62, 19.787], [8.12, 6.1, 14.7], [1.231, 9.968, 16.618]]}, "run_times": ["melt and quench of 2 cells with the learned potential PET-MAD, 64 runs (172 atoms): 2,159 to 5,336 s each on 4 vCPUs (AMD EPYC, Intel Xeon).", "r²SCAN relaxation, 128 runs (172 atoms): 265 to 5,356 s each on 16 vCPUs (AMD EPYC, Intel Xeon).", "HSE06 single point, 4 runs (172 atoms): 489 to 1,378 s each on 16 vCPUs (AMD EPYC, Intel Xeon)."]}